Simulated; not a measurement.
{"formula": "Ba2WO3F4", "space_group": "Cc", "property": "point defect", "of": {"defect": "interstitial W"}, "method": {"name": "HSE06 supercell at one k-point, with the atoms held where r²SCAN left them after a search in PBEsol, and corrected for its size", "program": "VASP 6.6.1, with our DFT code for the band gap and the permittivities, and pydefect 0.10.1 for the correction"}, "notes": ["Charges from +6 to 0 were calculated, in a supercell of 80 atoms whose images lie 11.5 Å apart. There, at one mean-value k-point, away from Γ, VASP relaxed 25 defect structures with PBEsol, and then, with r²SCAN, the best at each charge that the defect held. A relaxation stops, often at its first step in the second functional, once it is predicted to gain under 4 meV more in the first or 8 meV in the second, and that gain is counted. One that runs out of steps may have up to 50 meV left. The size correction (after Kumagai and Oba) uses a static permittivity of 10.4 to 19.5 by axis.", "In such a compound of W, HSE06's gap may be too wide as well as too narrow, and the levels' depths err with it.", "The remaining notes are on the crystal's structure and ground state.", "In a wide-gap oxide of Ti, V, Nb, Ta, Mo or W, the gap in r²SCAN is typically 0 to 15% below the measured edge of absorption, by our tests.", "With spin–orbit coupling a gap in r²SCAN is usually too narrow, so it needn't be nearer the real one than the gap without."], "caution": "Some of these results are doubtful; see the notes after them.", "structure": {"cell": {"a": 11.481, "b": 9.438, "c": 7.186, "beta": 126.06}, "sites": [["Ba", "4a", 0, 0.1181, 0], ["Ba", "4a", 0.2076, 0.3246, 0.6716], ["W", "4a", 0.3827, 0.031, 0.5483], ["O", "4a", 0.0583, 0.4077, 0.1783], ["O", "4a", 0.2833, 0.1835, 0.3929], ["O", "4a", 0.3674, 0.0607, 0.7919], ["F", "4a", 0.0022, 0.1507, 0.3785], ["F", "4a", 0.1886, 0.0834, 0.893], ["F", "4a", 0.32, 0.4628, 0.0567], ["F", "4a", 0.4619, 0.1664, 0.1905]], "relaxed_in": "r²SCAN", "starting_structure": "a calculated one from the Materials Project"}, "values": {"host_band_gap_eV": 5.29, "stable_charges": [6, 5, 4, 3, 1, 0], "further_charges_may_be_stable": true, "transition_levels": [{"charges": "+6/+5", "above_valence_band_eV": 1.59, "below_conduction_band_eV": 3.7}, {"charges": "+5/+4", "above_valence_band_eV": 2.84, "below_conduction_band_eV": 2.46}, {"charges": "+4/+3", "above_valence_band_eV": 3.2, "below_conduction_band_eV": 2.09}, {"charges": "+3/+1", "above_valence_band_eV": 3.98, "below_conduction_band_eV": 1.32}, {"charges": "+1/0", "above_valence_band_eV": 4.78, "below_conduction_band_eV": 0.51}]}, "ground_state": {"method": "r²SCAN", "program": "our DFT code", "energy_above_hull_meV_per_atom": 0, "magnetic_order": "none"}, "notes_on_the_results": {"notes": ["VASP then ran HSE06 on seven of the defect's structures and on the perfect cell, with the atoms held. Those are the states that were stable in r²SCAN or might become so, with any other spin that lay lowest in PBEsol but that neither of the two could hold, and the hybrid hasn't tested any other charge. The valence-band top is the perfect cell's highest level, moved by r²SCAN's step from its k-point to the true top, and the gap of 5.3 eV is HSE06's by our DFT code. These values leave out spin–orbit coupling, which narrows the ground state's gap by 0.11 eV.", "As the Fermi level rises through the gap, the defect's charge goes from +6 to +5, then +4, then +3, then +1, then 0. (+6/+5) lies 1.59 eV above the valence-band top and 3.70 eV below the conduction-band bottom. (+5/+4) lies 2.84 eV above the valence-band top and 2.46 eV below the conduction-band bottom. (+4/+3) lies 3.20 eV above the valence-band top and 2.09 eV below the conduction-band bottom. (+3/+1) lies 3.98 eV above the valence-band top and 1.32 eV below the conduction-band bottom. It takes more than one electron at once (negative U), and there the charge +2 lies 0.15 eV higher. (+1/0) lies 4.78 eV above the valence-band top and 0.51 eV below the conduction-band bottom. No negative state was found to be stable in the gap.", "Counting from the valence-band top, the study from r²SCAN's energies, in the same gap, has (+6/+5) at 1.83 eV; (+5/+4) at 2.74 eV; (+4/+3) at 3.19 eV; (+3/+1) at 4.03 eV; (+1/0) at 4.49 eV.", "At a charge of +4, with two unpaired electrons and 79% of the atoms' spin on one W, it has 2 O at 1.87 to 1.92 Å and 4 F at 1.96 to 2.09 Å, and one F atom has moved 1.3 Å towards it. At a charge of +3, with three unpaired electrons and 68% of the atoms' spin on one W, it has 2 O at 1.93 Å and 4 F at 2.02 to 2.10 Å, and one F atom has moved 1.2 Å towards it. At a charge of +5, with one unpaired electron and 81% of the atoms' spin on one W, it has 2 O at 1.81 to 1.87 Å and 4 F at 1.92 to 2.01 Å, and one Ba atom has moved 2.1 Å away from it. At a charge of +6, it has 2 O at 1.78 Å and 4 F at 1.87 to 1.95 Å, and one Ba atom has moved 2.2 Å away from it. At a charge of +1, with one unpaired electron and 83% of the atoms' spin on three W, it has 2 O at 1.82 to 1.86 Å and 2 F at 1.93 to 2.05 Å, and one Ba atom has moved 1.2 Å away from it.", "At a charge of +2, HSE06 leaves a force of 1.4 eV/Å, net of any in the perfect cell, on an atom of a localised state that misses being stable by 0.15 eV, so that state might gain up to some tenths of an eV by relaxing.", "Where W has a partly filled d or f shell, its levels are less sure, since its structures and spins come from semilocal functionals, and a hybrid too can misplace such a shell. No run was made at a negative charge, since the search stops where PBEsol shows no level of the defect's own for more electrons, so such a state isn't ruled out. At a charge of +6 the correction for the cell's size is 5.6 eV. It takes the charge as a point, and hasn't been tested here at so high a charge, so what rests on that state is less sure than usual.", "Each charge's spin was chosen at a k-point that splits degenerate levels, and in PBEsol unless another came close there, so a higher one may be the true one. Only its likeliest places were calculated, so a lower one may have been missed. At a charge of +5 and +6 it has pushed one Ba so far that it may have taken that atom's site, and left that atom as the interstitial. The two may then cost less apart. Only the nearest neighbours are listed, so longer bonds may be left out.", "In r²SCAN another spin lay about as low at a charge of 0. The hybrid may not have been run with that spin, so such a charge may be more stable than it seems here."], "on_the_method": {"known_error": "This sort of defect wasn't checked systematically, but donors' levels deeper than 0.1 eV were 0.3 eV from measured ones on average, and anion vacancies' 0.5 eV."}}, "run_times": {"this_property": ["Our DFT code, r²SCAN single point (20 atoms, 32 k-points): 19 s on 4 vCPUs (Intel Xeon).", "Our DFT code, HSE06 single point with band energies (20 atoms, 18 k-points, bands at 2 k-points): 53 s on 16 vCPUs (AMD EPYC).", "Our DFT code, r²SCAN single point with band energies (20 atoms, 60 k-points, bands at 4 k-points): 28 s on 4 vCPUs (Intel Xeon).", "Our DFT code, r²SCAN DFPT Γ-point phonons, permittivity and Born charges with their ground state (20 atoms, 32 k-points, further k-points of its own for the field's response): 57 s on 16 vCPUs (AMD EPYC).", "pydefect, finite-size charge corrections, 35 runs: 1 to 4 s each on 4 vCPUs, summing to 77 s.", "Its runs, timed or not, include those on the perfect crystal, and the semilocal search for the defect's structures."]}}